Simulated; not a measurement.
{"material": "MoTeS on CdI₂", "family": "stacked monolayers of unlike semiconductors", "design": {"first": "CdI2", "second": "MoTeS"}, "what": "The band offsets of one monolayer on another. The barrier for an electron is the second sheet's conduction edge less the first's, and for a hole the first's valence edge less the second's. Where a sheet's two faces are of different elements, the one named last faces the other sheet. A polar sheet's free structure may be given either way up. No sheet's stability was tested. Structures are Cartesian, in Å.", "method": "Each free sheet is relaxed in r²SCAN+rVV10 within its structure type, after a rough relaxation in PBEsol. Its band edges against the vacuum are HSE06's, with r²SCAN's shift by spin–orbit coupling. A slightly strained common cell, relaxed in r²SCAN+rVV10, adds the dipole that joining makes. It stands for a twisted or incommensurate stack, on which the spacing and binding depend. The sheets' mixing of states and screening of each other are left out, as are excitons, and an alloy is one ordered cell. All is in VASP, without spin polarisation.", "check_against_measurements": {"summary": "No barrier for electrons was scored against a measurement in this family. Five between dichalcogenides of Mo, W or Pt were missed by 0.07 eV on average (Baranowski 2017, Li 2021, Catanzaro 2023, Zhao 2024, Zhang 2025). The one that was found for another sheet, from MoS₂ into BN, is converted from two measurements for holes that disagree (Xing 2020, Huberich 2026), and the calculation is 1.3 eV under their mean. The barrier for holes failed its check, mostly through doubtful measurements that it missed by up to 2.8 eV, as from WSe₂ into SnS₂ (Zribi 2019). It was 0.4 to 0.5 eV too small into BN from three dichalcogenides (Ulstrup 2019, Sushko 2020, Magorrian 2022), and 0.4 too large from MoSe₂ into PbI₂ (Xiao 2020). From WS₂ into GaS it is 0.97 eV, against 0.58 for stoichiometric GaS and 0.92 for a sulphur-poor film (Lu 2021). The least change below is a guess from those misses. No binding energy was checked.", "properties": {"barrier for electrons": {"bar": "unchecked", "least_change_taken_as_resolved": "0.6 eV"}}, "failed": {"barrier for holes": "an error in a change of 1.12 eV, against a bar of 0.35 and 1.07 for predicting no change, mostly through three doubtful measurements among nine"}}, "caution": "Some of these results are doubtful; see the notes after them.", "first": {"name": "CdI2", "formula": "CdI2", "structure_type": "octahedra, like CdI₂", "edges_against_the_facing_vacuum_eV": {"r2SCAN": {"valence": -6.634, "conduction": -3.728}, "HSE06": {"valence": -6.962, "conduction": -3.538}, "HSE06_with_spin_orbit_shift": {"valence": -6.631, "conduction": -3.515}}, "edges_in_this_cell's_zone": ["Γ", "M"], "gap_eV": 3.116, "least_direct_gap_eV": 3.469, "vacuum_rise_from_far_to_facing_side_eV": 0.0, "before_relaxing": {"symbols": ["I", "Cd", "I"], "cell": [[4.0469, 0.0, 0.0], [-2.02345, 3.504718, 0.0], [0.0, 0.0, 17.193598]], "positions": [[0.0, 2.336479, 7.0], [0.0, 0.0, 8.596799], [2.02345, 1.168239, 10.193598]]}, "relaxed": {"symbols": ["I", "Cd", "I"], "cell": [[4.252142, 0.0, 0.0], [-2.126071, 3.682463, 0.0], [0.0, 0.0, 17.452875]], "positions": [[-0.0, 2.454975, 7.0], [-0.0, 0.0, 8.726437], [2.126071, 1.227488, 10.452875]]}}, "second": {"name": "MoTeS", "formula": "MoTeS", "structure_type": "trigonal prisms, like MoS₂", "edges_against_the_facing_vacuum_eV": {"r2SCAN": {"valence": -6.036, "conduction": -4.918}, "HSE06": {"valence": -6.316, "conduction": -4.807}, "HSE06_with_spin_orbit_shift": {"valence": -6.302, "conduction": -4.812}}, "edges_in_this_cell's_zone": ["0.06 Å⁻¹ from Γ", "K"], "gap_eV": 1.49, "least_direct_gap_eV": 1.747, "vacuum_rise_from_far_to_facing_side_eV": 1.564, "before_relaxing": {"symbols": ["S", "Mo", "Te"], "cell": [[3.1571, 0.0, 0.0], [-1.57855, 2.734129, 0.0], [0.0, 0.0, 17.622371]], "positions": [[-0.0, 1.822753, 7.0], [0.0, 0.0, 8.576602], [-0.0, 1.822753, 10.622371]]}, "relaxed": {"symbols": ["S", "Mo", "Te"], "cell": [[3.353592, 0.0, 0.0], [-1.676796, 2.904296, 0.0], [0.0, 0.0, 17.358721]], "positions": [[-0.0, 1.936197, 7.0], [-0.0, 0.0, 8.468787], [-0.0, 1.936197, 10.358721]]}}, "alignment": "type I, with both carriers lowest in MoTeS", "barriers_from_first_into_second_eV": {"electron": -1.174, "hole": -0.452}, "stack": {"principal_strains": [[0.0219, 0.0219], [-0.0205, -0.0205]], "spacing_A": 3.576, "rigid_binding_meV_per_A2": 12.83, "rise_of_second_sheet_by_the_dipole_eV": 0.124, "before_relaxing": {"symbols": ["I", "Cd", "I", "I", "Cd", "I", "I", "Cd", "I", "I", "Cd", "I", "S", "Mo", "Te", "S", "Mo", "Te", "S", "Mo", "Te", "S", "Mo", "Te", "S", "Mo", "Te", "S", "Mo", "Te", "S", "Mo", "Te"], "cell": [[8.690481, 0.0, 0.0], [-4.34524, 7.526177, 0.0], [0.0, 0.0, 24.348596]], "positions": [[0.0, 2.508725, 7.0], [0.0, 0.0, 8.726437], [2.17262, 1.254363, 10.452875], [-2.17262, 6.271814, 7.0], [-2.17262, 3.763088, 8.726437], [0.0, 5.017452, 10.452875], [4.34524, 2.508725, 7.0], [4.34524, 0.0, 8.726437], [6.517861, 1.254363, 10.452875], [2.17262, 6.271814, 7.0], [2.17262, 3.763088, 8.726437], [4.34524, 5.017452, 10.452875], [4.034492, 0.886779, 13.989875], [5.896738, 1.245168, 15.458662], [4.034492, 0.886779, 17.348596], [3.413743, 4.112283, 13.989875], [5.275989, 4.470672, 15.458662], [3.413743, 4.112283, 17.348596], [0.930749, 1.961947, 13.989875], [2.792994, 2.320336, 15.458662], [0.930749, 1.961947, 17.348596], [2.792995, 7.337788, 13.989875], [0.31, 0.17, 15.458662], [2.792995, 7.337788, 17.348596], [0.31, 5.187451, 13.989875], [2.172246, 5.545841, 15.458662], [0.31, 5.187451, 17.348596], [6.517487, 3.037115, 13.989875], [-0.310749, 3.395504, 15.458662], [6.517487, 3.037115, 17.348596], [-2.793743, 6.262619, 13.989875], [-0.931497, 6.621009, 15.458662], [-2.793743, 6.262619, 17.348596]]}, "relaxed": {"symbols": ["I", "Cd", "I", "I", "Cd", "I", "I", "Cd", "I", "I", "Cd", "I", "S", "Mo", "Te", "S", "Mo", "Te", "S", "Mo", "Te", "S", "Mo", "Te", "S", "Mo", "Te", "S", "Mo", "Te", "S", "Mo", "Te"], "cell": [[8.690481, 0.0, 0.0], [-4.34524, 7.526177, 0.0], [0.0, 0.0, 24.370872]], "positions": [[0.000728, 2.506004, 7.002068], [0.000174, -0.000168, 8.700437], [2.17898, 1.250212, 10.385225], [-2.173348, 6.272856, 7.0], [6.517145, 3.762535, 8.698391], [-0.006998, 5.012111, 10.36158], [4.344759, 2.50975, 7.002834], [4.344606, 0.001425, 8.698661], [6.515327, 1.257324, 10.385801], [2.17294, 6.271914, 7.002555], [2.173484, 3.762664, 8.698379], [4.348466, 5.023791, 10.382842], [4.036398, 0.885066, 13.948333], [5.898336, 1.244973, 15.441626], [4.036211, 0.887545, 17.364775], [3.40899, 4.107095, 13.955677], [5.274876, 4.47184, 15.44264], [3.414876, 4.109252, 17.367081], [0.924548, 1.964936, 13.955145], [2.791581, 2.317674, 15.444947], [0.930371, 1.960403, 17.366453], [2.795487, 7.333162, 13.95078], [0.310124, 0.169353, 15.442896], [2.794427, 7.340005, 17.365931], [0.313978, 5.188909, 13.975016], [2.17555, 5.545283, 15.451925], [0.30955, 5.188451, 17.370872], [6.517912, 3.04322, 13.950278], [-0.312801, 3.395928, 15.450695], [6.514902, 3.037124, 17.364965], [-2.79103, 6.264647, 13.947373], [-0.931929, 6.623615, 15.447649], [-2.794769, 6.262479, 17.364383]]}}, "notes_on_the_results": {"warnings": ["One barrier is too near zero for this method to settle the type of alignment."]}, "run_times": ["r²SCAN+rVV10 relaxation of a free sheet in VASP, on 8×8 k-points (3 atoms): 350 s on 16 vCPUs (AMD EPYC).", "r²SCAN and HSE06 bands of a free sheet in VASP, on 12×12 k-points (3 atoms): 135 s on 16 vCPUs (AMD EPYC).", "r²SCAN bands of a free sheet with spin–orbit coupling in VASP, on 24×24 k-points (3 atoms): 272 s on 16 vCPUs (AMD EPYC).", "r²SCAN+rVV10 relaxation of a free sheet in VASP, on 10×10 k-points (3 atoms): 472 s on 16 vCPUs (Intel Xeon).", "r²SCAN and HSE06 bands of a free sheet in VASP, on 18×18 k-points (3 atoms): 262 s on 16 vCPUs (Intel Xeon).", "r²SCAN bands of a free sheet with spin–orbit coupling in VASP, on 36×36 k-points (3 atoms): 470 s on 16 vCPUs (Intel Xeon).", "r²SCAN+rVV10 search for the stack's spacing in VASP, on 3×3 k-points (33 atoms): 695 s on 16 vCPUs (Intel Xeon).", "r²SCAN+rVV10 relaxation of the stack in VASP, on 3×3 k-points (33 atoms): 1,331 s on 16 vCPUs (Intel Xeon).", "r²SCAN+rVV10 energy and dipole of the stack in VASP, on 3×3 k-points (33 atoms): 617 s on 16 vCPUs (Intel Xeon).", "r²SCAN+rVV10 energy and dipole of the stack's lower sheet in VASP, on 3×3 k-points (12 atoms): 388 s on 16 vCPUs (Intel Xeon).", "r²SCAN+rVV10 energy and dipole of the stack's upper sheet in VASP, on 3×3 k-points (21 atoms): 434 s on 16 vCPUs (Intel Xeon)."]}